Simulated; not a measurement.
{"formula": "CoSCl", "space_group": "Pmmn", "property": "electric field gradients and quadrupole couplings", "method": {"name": "r²SCAN+rVV10", "program": "dft", "known_error": "In our tests on 74 crystals, 83 quadrupole couplings of various elements lay typically 10% from the measured ones, and within 25% four times in five, though small ones can be far off."}, "notes": ["The gradients are for atoms at rest. Vzz is the tensor's principal value of largest size. A coupling is the size of eQVzz/h, for the isotope's tabulated quadrupole moment Q (Stone, IAEA, INDC(NDS)-0833, 2021)."], "caution": "The crystal's structure or ground state is in some doubt; see the notes after the results.", "structure": {"origin_choice": 2, "cell": {"a": 3.279, "b": 4.427, "c": 7.29}, "sites": [["Co", "2a", 0.25, 0.25, 0.1339], ["S", "2b", 0.25, 0.75, 0.0691], ["Cl", "2b", 0.25, 0.75, 0.6516]], "relaxed_in": "r²SCAN+rVV10", "starting_structure": "a calculated one, made by putting other elements into a structure from the Materials Project or the Crystallography Open Database and relaxing it with the learned potential PET-OMat"}, "values": {"sites": {"Co": {"Vzz_1e21_V_per_m2": -2.97, "asymmetry": 0.58, "isotope": "59Co", "quadrupole_coupling_size_MHz": 30.2, "highest_NQR_line_MHz": 6.24}, "S": {"Vzz_1e21_V_per_m2": -3.72, "asymmetry": 0.23, "isotope": "33S", "quadrupole_coupling_size_MHz": 6.25, "highest_NQR_line_MHz": 3.15}, "Cl": {"Vzz_1e21_V_per_m2": -15.2, "asymmetry": 0.09, "Vzz_axis": "along b", "isotope": "35Cl", "quadrupole_coupling_size_MHz": 30.0, "highest_NQR_line_MHz": 15.0}}}, "ground_state": {"method": "r²SCAN+rVV10", "program": "dft", "energy_above_hull_meV_per_atom": 83, "magnetic_order": "none"}, "notes_on_the_results": {"notes": ["By Löwdin's projections, Cl's p orbital along the axis of Vzz holds 1.96 electrons, and the two across it 1.72 each on average. These counts move charge from anions to cations, so they compare only between sites with like neighbours, and to about 0.03 electron. In our tests such counts followed large changes of a gradient, but not always those of about 10%.", "The remaining notes are on the crystal's structure and ground state.", "Another structure of this formula, one from OQMD in space group C2/m, lies 11 meV per atom below the crystal.", "In r²SCAN+rVV10, a gap as narrow as this crystal's is often half the real one, or less."]}, "run_times": {"this_property": ["r²SCAN+rVV10 single point with electric field gradients (6 atoms, 360 k-points): 13 s on 4 vCPUs (Intel Xeon).", "r²SCAN+rVV10 single point (6 atoms, 360 k-points): 18 s on 4 vCPUs (Intel Xeon).", "Together these used 2.1 vCPU-minutes."]}}